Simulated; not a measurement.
{"formula": "YRhAl4", "space_group": "Cmcm", "property": "relaxed structure and formation energy", "method": {"name": "r²SCAN", "program": "dft", "known_error": "On alloys and other crystals with few anions or none in our tests, it missed measured formation enthalpies by 0.05 eV per atom and volumes by 1.5% on average. Its competing phases and elements may have used any of our builds. Put on one zero, their energies agreed within 0.13 meV per atom in nine of ten, but about one magnetic run in fifty ended in another state."}, "notes": ["A learned potential took the relaxation's first steps, and DFT finished it. No distortion of lower symmetry was looked for, except any that an order of spins or orbitals brings, so the crystal may be unstable against one.", "The hull is built from a list of measured and predicted phases of these elements, in the same method. Most of those were relaxed by a learned potential and then loosely by DFT, which in a few left the potential's cell as it was.", "In our tests the cohesive energies of 22 transition metals missed by 0.4 eV per atom on average, and a compound carries its elements' errors in proportion.", "The states at the Fermi level are averaged over about 0.1 eV.", "A label such as Al1 counts that element's sites, in the structure's order.", "The formation energy is relative to hcp Y (ferromagnetic in r²SCAN, unlike the real metal; the moments lower that metal by about 40 meV per Y atom), fcc Rh and fcc Al.", "Our list of phases has no other structure of this formula, so none was compared."], "structure": {"cell": {"a": 4.157, "b": 15.764, "c": 6.598}, "sites": [["Y", "4c", 0, 0.3818, 0.25], ["Rh", "4c", 0, 0.7233, 0.25], ["Al", "4a", 0, 0, 0], ["Al", "4c", 0, 0.5723, 0.25], ["Al", "8f", 0, 0.1861, 0.0517]], "relaxed_in": "r²SCAN", "before_relaxation": {"source": "a calculated one from the Alexandria database", "space_group": "Cmcm", "cell": {"a": 4.18, "b": 15.768, "c": 6.654}, "sites": [["Y", "4c", 0, 0.3811, 0.25], ["Rh", "4c", 0, 0.7233, 0.25], ["Al", "4a", 0, 0, 0], ["Al", "4c", 0, 0.571, 0.25], ["Al", "8f", 0, 0.185, 0.0514]]}}, "values": {"formation_energy_eV_per_atom": -0.717, "energy_above_hull_meV_per_atom": 82, "cohesive_energy_eV_per_atom": 4.71, "band_gap_eV": 0.0, "states_at_fermi_level_per_eV_per_atom": 0.28, "unenhanced_sommerfeld_coefficient_mJ_per_K2_per_mol_of_atoms": 0.66, "density_g_per_cm3": 4.6, "volume_Å3_per_atom": 18.01, "magnetic_order": "none", "dimensions_of_bonding": 3, "is_polar": false, "nearest_neighbours_Å": {"Rh–Al": 2.38, "Al–Al": 2.62, "Y–Al": 3.0}, "neighbours": {"Y": "13 Al at 3.00 to 3.38 Å and 2 Rh at 3.25 Å", "Rh": "7 Al (1 at 2.38, 2 at 2.45 and 4 at 2.52 Å) and 2 Y at 3.25 Å", "Al1": "8 Al (4 at 2.89, 2 at 2.95 and 2 at 3.30 Å) and 4 Y at 3.24 Å [cuboctahedron]", "Al2": "1 Rh at 2.38 Å, 8 Al (4 at 2.89 and 4 at 3.04 Å) and 3 Y (1 at 3.00 and 2 at 3.38 Å) [distorted cuboctahedron]", "Al3": "3 Rh (1 at 2.45 and 2 at 2.52 Å), 6 Al (1 at 2.62 and 5 at 2.95 to 3.04 Å) and 3 Y (2 at 3.07 and 1 at 3.35 Å)"}, "shortest_distances_of_other_pairs_Å": {"Rh–Rh": 3.99}, "lowest_mixture_of_other_formulas": [{"formula": "Y2Rh3Al9", "space_group": "Cmcm", "share_of_atoms": 0.778, "formation_energy_eV_per_atom": -0.894, "structure_is_from": "the Materials Project"}, {"formula": "YAl3", "space_group": "P6_3/mmc", "share_of_atoms": 0.222, "formation_energy_eV_per_atom": -0.468, "structure_is_from": "the Materials Project"}], "energy_above_that_mixture_meV_per_atom": 82}, "notes_on_the_results": {"notes": ["No lower state came from starting with parallel spins.", "Its electrons could fill whole bands, but these overlap the next by at least 1.70 eV."]}, "run_times": {"relaxation_and_ground_state": ["The learned potential PET-MAD, first guess at the structure, which DFT may not use (12 atoms): 12 s on 4 vCPUs (AMD EPYC).", "r²SCAN single point, 5 runs (12 atoms): from 10 s (162 k-points, light settings) to 18 s (384 k-points) on 4 vCPUs (Intel Xeon), summing to 74 s.", "r²SCAN relaxation, 2 runs (12 atoms): 7 s (162 k-points, 5 steps) and 27 s (384 k-points, 4 steps) on 16 vCPUs.", "r²SCAN single point with band energies (12 atoms, 240 k-points, bands at 217 k-points): 8 s on 16 vCPUs (AMD EPYC).", "Together these used 17 vCPU-minutes."]}}